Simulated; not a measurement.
{"formula": "AlTaO4", "space_group": "I4_1md", "property": "point defect", "of": {"defect": "Ti on Ta's site"}, "method": {"name": "HSE06 supercell at one k-point, with the atoms held where r²SCAN left them after a search in PBEsol, and corrected for its size", "program": "VASP 6.6.1, with our DFT code for the band gap and the permittivities, and pydefect 0.10.1 for the correction", "known_error": "Only two deep acceptors' levels were checked, which were 0.06 and 0.13 eV deeper than measured; it binds localised holes less deeply than our study in r²SCAN, by up to 2 eV in the widest gaps."}, "notes": ["Charges from +1 to −2 were calculated, in a supercell of 96 atoms whose images lie 10.9 Å apart. There, at one mean-value k-point, away from Γ, VASP relaxed eleven defect structures with PBEsol, and then, with r²SCAN, the best at each charge that the defect held. A relaxation stops, often at its first step in the second functional, once it is predicted to gain under 4 meV more in the first or 8 meV in the second, and that gain is counted. One that runs out of steps may have up to 50 meV left. The size correction (after Kumagai and Oba) uses a static permittivity of 18 to 35 by axis.", "Only the nearest neighbours are listed, so longer bonds may be left out.", "The remaining notes are on the crystal's structure and ground state.", "In a wide-gap oxide of Ti, V, Nb, Ta, Mo or W, the gap in r²SCAN is typically 0 to 15% below the measured edge of absorption, by our tests."], "caution": "Some of these results are doubtful; see the notes after them.", "structure": {"cell": {"a": 6.468, "c": 5.914}, "sites": [["Al", "4a", 0, 0, 0], ["Ta", "4a", 0, 0, 0.4895], ["O", "8b", 0, 0.1941, 0.7623], ["O", "8b", 0, 0.1997, 0.2486]], "relaxed_in": "r²SCAN", "starting_structure": "a calculated one from the Alexandria database"}, "values": {"host_band_gap_eV": 4.28, "stable_charges": [0, -1, -2], "further_charges_may_be_stable": true, "transition_levels": [{"charges": "0/-1", "above_valence_band_eV": null, "below_conduction_band_eV": null}, {"charges": "-1/-2", "above_valence_band_eV": 4.01, "below_conduction_band_eV": 0.26}]}, "ground_state": {"method": "r²SCAN", "program": "our DFT code", "energy_above_hull_meV_per_atom": 42, "magnetic_order": "none"}, "notes_on_the_results": {"notes": ["VASP then ran HSE06 on three of the defect's structures and on the perfect cell, with the atoms held. Those are the states that were stable in r²SCAN or might become so, with any other spin that lay lowest in PBEsol but that neither of the two could hold, and the hybrid hasn't tested any other charge. The valence-band top is the perfect cell's highest level, moved by r²SCAN's step from its k-point to the true top, and the gap of 4.3 eV is HSE06's by our DFT code. These values leave out spin–orbit coupling, which narrows the ground state's gap by 0.03 eV.", "As the Fermi level rises through the gap, the defect's charge goes from 0 to −1, then −2. (0/−1) isn't settled: at a charge of 0, the study in r²SCAN, with self-interaction taken out, traps its hole, and the hybrid binds it less than that study does, and by under 0.6 eV if at all, on a structure from that study. (−1/−2) lies 4.01 eV above the valence-band top and 0.26 eV below the conduction-band bottom. It isn't known whether the defect can turn positive.", "Counting from the valence-band top, the study from r²SCAN's energies, in the same gap, has (0/−1) at 0.90 eV; (−1/−2) at 4.25 eV. That study's energy at a charge of 0 isn't plain r²SCAN's, whose self-interaction tends to spread a carrier. The trapped hole's energy is taken from its orbital, as calculated in the same structure without that carrier.", "At a charge of −1, it has 6 O at 1.87 to 2.07 Å, where Ta had 6 O at 1.92 to 2.04 Å. At a charge of −2, with one unpaired electron and 93% of the atoms' spin on one Ti, it has 6 O at 1.98 to 2.12 Å, where Ta had 6 O at 1.92 to 2.04 Å.", "With self-interaction taken out, the study in r²SCAN traps a hole 0.90 eV from the valence-band top, at a charge of 0. Methods can differ by half an eV or more on such a carrier, even on one structure.", "Where Ti has a partly filled d or f shell, its levels are less sure, since its structures and spins come from semilocal functionals, and a hybrid too can misplace such a shell. That near the conduction-band bottom, and at so high a charge, (−1/−2) may not lie in the gap at all, given the error of the correction for the cell's size.", "These further numbers aren't settled. A state at a charge of 0 isn't counted, since a carrier is bound less than in r²SCAN with its self-interaction taken out. If it is counted, then by HSE06's own states, at 0, −1 and −2, (0/−1) lies 0.51 eV above the valence-band top.", "No starting structure put a second hole into the first one's distortion, so a state with two may lie lower than any here, which would deepen its level or add one.", "In the study in r²SCAN, the last electron at a charge of −2 is bound hardly more deeply, if at all, than one that traps itself in the perfect crystal, which gains 0.26 eV with its self-interaction avoided. So it may belong or pass to the host, and that charge may not be stable. In such a compound of Ta, HSE06's gap may be too wide as well as too narrow, and the levels' depths err with it.", "The remaining notes are on the crystal's structure and ground state.", "The crystal lies 42 meV per atom above another structure of this formula, a measured one (COD 9004254) in space group Pbcn."]}, "run_times": {"this_property": ["Our DFT code, r²SCAN single point (12 atoms, 72 k-points): 15 s on 4 vCPUs (Intel Xeon).", "Our DFT code, HSE06 single point (12 atoms, 45 k-points): 11 s on 16 vCPUs (AMD EPYC).", "Our DFT code, r²SCAN single point with band energies (12 atoms, 192 k-points, bands at 4 k-points): 7 s on 4 vCPUs (Intel Xeon).", "Our DFT code, r²SCAN DFPT Γ-point phonons, permittivity and Born charges with their ground state (12 atoms, 72 k-points, further k-points of its own for the field's response): 22 s on 16 vCPUs (AMD EPYC).", "pydefect, finite-size charge corrections, 19 runs: 2 to 3 s each on 4 vCPUs, summing to 41 s.", "Its runs, timed or not, include those on the perfect crystal, and the semilocal search for the defect's structures."]}}